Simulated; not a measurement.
{"material": "amorphous SiO₂/largely crystalline HfO₂ with an oxide layer of Hg, at 3.6×10¹⁴ cations/cm²", "family": "thinner and thicker dipole layers between amorphous silica and largely crystalline hafnia", "design": {"dopant": "Hg", "codopant": null, "share": 50, "cations": 4}, "added_cations_1e14_per_cm2": {"Hg": 3.63}, "method": "Learned potentials made this structure. NEP89 quenched the two films, and PET-MAD relaxed them, and then, with every mass set to 25 u, melted the middle of the stack at 5000 K, held it at 3200 K for 4.5 ps, cooled it to 1400 K in 9 ps and then to 100 K, and relaxed it. r²SCAN at 500 eV (PAW, Γ point, dipole correction) then relaxed it for up to 12 steps, towards 0.12 eV/Å. Atoms tagged 0 stayed where the potentials put them, and those tagged 2 moved as one body. The undoped stacks' and crystalline oxides' values were calculated beforehand in the DFT code, with the same PAW files. A threshold shift is the vacuum step of a blank, which is the same stack with a layer of HfO₂, less this stack's. The blank's layer has as many cations as this one. What HSE06 adds to the blank is taken from a blank with eight. No cell was tested for whether bonds still join the silica to the hafnia.", "check_against_measurements": "At this dose the method failed its check. With La, Al and Y, mean shifts from the blank were 0.165 V off, where predicting no shift gives 0.166, though the three came out in the measured order. From the stack with no layer, which wasn't the check's zero, they were 0.05 V off. The measured values were interpolated or scaled from other doses, and the other elements and quantities are unchecked at this one. No measured shift was compared for Hg.", "limits": "There is no silicon channel, gate metal or fixed charge, and the layer was put at the interface by hand. The potentials have no explicit long-range electrostatics. PET-MAD's energies favour large dipoles more than r²SCAN's do, so it probably exaggerates differences between layers. The slab's free faces can set its gap. The melt's height is fixed by an assumed volume for each oxide, which the added thickness mostly repeats.", "note": "This is one small glass. Its step scatters from glass to glass by 0.6 to 1.2 V, depending on the layer, so only the mean of many is a prediction. A state's shares are as the DFT code divides it among the atoms, and another division would give other shares.", "zero_of_the_shifts": "The blank only adds HfO₂ to HfO₂, which should shift nothing, yet its vacuum step lies 0.21 ± 0.05 V from that of the stack with no layer, for an unknown cause. So the zero of these shifts is unsure by about that much, and those from the blank were mostly more negative than the measured ones.", "threshold_shift_of_all_cells_V": {"mean": -0.625, "standard_error": 0.087, "cells": 96, "mean_from_the_stack_with_no_layer": -0.365}, "r2SCAN": {"vacuum_step_hafnia_less_silica_eV": -1.009, "slab_gap_eV": 2.468, "highest_filled_state_shares": {"O": 0.95, "Si": 0.0, "Hf": 0.05, "Hg": 0.0}, "lowest_empty_state_shares": {"O": 0.91, "Si": 0.0, "Hf": 0.05, "Hg": 0.04}, "threshold_shift_V": -0.834, "largest_force_left_eV_per_angstrom": 1.433, "dopants": {"Hg": {"effective_coordination_number": 1.7, "oxygen_bond_angstrom": 2.128, "share_of_its_oxygens_on_Si": 0.86, "share_of_its_oxygens_on_Hf": 0.43}}, "Si_O_Si_bridges": 43, "oxygens_on_one_Si": 10, "O_O_bonds": 1}, "structure_from_the_learned_potentials": {"cell_angstrom": [10.5, 10.5, 28.0], "elements": "O Si O Si O O O Si Si Si Si O O O O O O O Si O O O O O O O O Si Si O O O Si Si Si Si O O O O O Si O Si Si O O Si O O O Si Si Si O O Si O O O O O O O O O O Si Si O O Si O O O Hf Hf O O O O Hf Hf O O Hf O O O Hf Hf O Hf O O O O O O Hf Hf Hf O Hf Hf O O O O O O O O O Hf Hf Hf O O O O Hf Hf O O O Hf O O Hf O Hf Hf O Hf O O O O Hf O O O O Hg O Hg O Hg Hg O O", "tags": "00011100100010000111001100100010110000110000111000011111110011111011111012211122112222122111112111222211121111111112222122222211112121212212222211111111", "positions_angstrom": [[5.39, 8.342, 5.893], [2.246, 3.444, 5.977], [2.34, 6.485, 7.961], [3.624, 8.904, 10.98], [9.127, 5.263, 10.769], [7.224, 3.228, 14.716], [1.194, 2.421, 5.259], [0.856, 8.887, 6.475], [7.719, 4.677, 10.18], [4.861, 2.137, 6.591], [2.404, 6.354, 6.332], [0.125, 1.775, 7.584], [9.358, 9.808, 10.703], [1.341, 10.381, 6.038], [5.27, 7.155, 8.208], [6.27, 3.005, 6.603], [5.158, 4.375, 8.452], [3.205, 3.828, 10.036], [2.101, 1.003, 11.006], [2.735, 4.06, 15.216], [3.773, 2.955, 5.684], [7.704, 4.504, 8.487], [9.265, 0.889, 12.905], [3.508, 4.429, 12.688], [3.962, 6.274, 5.963], [1.108, 8.76, 8.073], [2.517, 8.08, 10.12], [6.443, 4.4, 7.456], [5.823, 9.786, 6.507], [7.312, 9.922, 5.918], [7.193, 0.605, 10.203], [1.628, 7.661, 5.737], [3.979, 4.023, 14.208], [6.722, 1.927, 11.046], [0.986, 2.712, 8.564], [5.941, 8.342, 9.064], [6.418, 5.698, 6.464], [5.719, 9.681, 8.135], [3.369, 0.01, 10.778], [10.159, 8.838, 13.093], [4.353, 1.982, 8.143], [0.433, 1.247, 6.081], [5.031, 0.62, 6.033], [8.786, 10.09, 6.47], [10.0, 10.188, 12.167], [5.096, 8.53, 10.429], [3.554, 8.412, 12.528], [1.553, 7.498, 8.974], [9.752, 8.802, 6.208], [9.444, 0.815, 5.619], [1.853, 4.984, 5.642], [2.586, 3.825, 11.549], [0.138, 5.116, 10.287], [5.343, 6.143, 15.783], [1.03, 0.087, 11.752], [2.357, 2.272, 11.971], [6.29, 2.024, 14.196], [5.301, 2.452, 10.467], [0.121, 3.906, 9.212], [8.699, 10.322, 8.086], [7.497, 8.475, 9.491], [6.593, 5.658, 10.768], [4.749, 2.59, 14.237], [0.441, 6.592, 9.682], [1.573, 1.639, 9.622], [2.088, 3.343, 7.576], [1.209, 4.707, 11.44], [8.2, 9.979, 9.604], [4.484, 3.158, 9.281], [7.739, 3.146, 10.757], [6.528, 1.614, 12.605], [5.295, 6.881, 6.607], [6.406, 7.311, 15.508], [7.802, 0.516, 22.737], [7.474, 9.266, 20.923], [4.871, 5.709, 18.613], [7.34, 0.553, 17.332], [8.933, 7.518, 18.836], [10.243, 0.521, 22.686], [4.946, 9.273, 20.727], [0.949, 9.231, 17.146], [2.041, 3.798, 17.07], [1.112, 4.016, 21.212], [2.551, 4.015, 22.739], [4.993, 7.521, 22.685], [8.948, 5.766, 22.312], [1.2, 5.803, 17.164], [7.802, 4.016, 22.741], [2.225, 2.266, 20.924], [9.961, 2.232, 18.535], [7.509, 7.64, 17.294], [0.9, 2.089, 17.081], [7.982, 3.909, 16.535], [6.12, 0.56, 19.072], [2.552, 0.515, 22.738], [6.645, 0.62, 15.01], [9.759, 3.965, 15.496], [0.874, 0.495, 19.11], [7.474, 2.268, 20.925], [3.697, 5.766, 22.313], [3.698, 9.265, 22.312], [6.362, 4.018, 21.213], [0.914, 7.533, 19.089], [10.042, 5.737, 18.474], [9.978, 9.264, 18.562], [2.224, 9.266, 20.924], [3.631, 0.504, 19.003], [6.193, 7.426, 18.953], [5.009, 5.263, 14.489], [0.84, 3.952, 19.008], [3.384, 2.096, 17.081], [5.95, 4.045, 19.211], [8.874, 3.982, 18.483], [6.161, 9.337, 17.209], [4.827, 2.352, 18.548], [1.111, 0.516, 21.213], [8.948, 2.267, 22.314], [10.243, 4.022, 22.682], [10.197, 2.274, 20.728], [8.75, 1.986, 16.864], [7.803, 7.516, 22.738], [1.112, 7.517, 21.21], [8.948, 9.266, 22.313], [2.552, 7.515, 22.736], [10.196, 9.276, 20.726], [10.196, 5.775, 20.727], [4.765, 9.281, 18.609], [6.273, 2.33, 17.194], [8.826, 0.483, 18.842], [2.244, 7.585, 17.512], [2.224, 5.765, 20.924], [2.23, 0.478, 17.578], [6.362, 7.516, 21.212], [3.39, 9.318, 17.079], [6.361, 0.516, 21.212], [8.639, 9.268, 16.946], [7.475, 5.766, 20.926], [10.243, 7.522, 22.683], [3.611, 7.488, 18.969], [3.697, 2.266, 22.314], [4.947, 2.272, 20.73], [4.992, 4.02, 22.685], [4.993, 0.518, 22.684], [4.946, 5.775, 20.728], [6.845, 7.209, 12.224], [8.686, 5.949, 16.901], [9.688, 2.416, 14.221], [3.545, 4.207, 18.38], [1.614, 8.39, 13.054], [6.832, 9.28, 13.835], [4.003, 6.52, 16.656], [6.129, 5.261, 16.949]]}, "structure_after_r2SCAN": {"cell_angstrom": [10.5, 10.5, 28.0], "elements": "O Si O Si O O O Si Si Si Si O O O O O O O Si O O O O O O O O Si Si O O O Si Si Si Si O O O O O Si O Si Si O O Si O O O Si Si Si O O Si O O O O O O O O O O Si Si O O Si O O O Hf Hf O O O O Hf Hf O O Hf O O O Hf Hf O Hf O O O O O O Hf Hf Hf O Hf Hf O O O O O O O O O Hf Hf Hf O O O O Hf Hf O O O Hf O O Hf O Hf Hf O Hf O O O O Hf O O O O Hg O Hg O Hg Hg O O", "tags": "00011100100010000111001100100010110000110000111000011111110011111011111012211122112222122111112111222211121111111112222122222211112121212212222211111111", "positions_angstrom": [[5.39, 8.342, 5.893], [2.246, 3.444, 5.977], [2.34, 6.485, 7.961], [3.633, 8.894, 10.982], [9.131, 5.252, 10.779], [7.415, 3.18, 14.673], [1.194, 2.421, 5.259], [0.856, 8.887, 6.475], [7.748, 4.63, 10.164], [4.861, 2.137, 6.591], [2.404, 6.354, 6.332], [0.125, 1.775, 7.584], [9.431, 9.645, 10.586], [1.341, 10.381, 6.038], [5.27, 7.155, 8.208], [6.27, 3.005, 6.603], [5.158, 4.375, 8.452], [3.188, 3.746, 9.997], [2.075, 0.971, 10.995], [2.866, 4.014, 15.087], [3.773, 2.955, 5.684], [7.704, 4.504, 8.487], [9.133, 0.672, 12.712], [3.593, 4.336, 12.564], [3.962, 6.274, 5.963], [1.108, 8.76, 8.073], [2.516, 8.08, 10.127], [6.443, 4.4, 7.456], [5.823, 9.786, 6.507], [7.312, 9.922, 5.918], [7.239, 0.532, 10.223], [1.628, 7.661, 5.737], [4.093, 3.974, 14.062], [6.784, 1.899, 10.982], [0.986, 2.712, 8.564], [5.941, 8.342, 9.064], [6.418, 5.698, 6.464], [5.719, 9.681, 8.135], [3.372, 0.006, 10.817], [10.164, 8.679, 13.002], [4.353, 1.982, 8.143], [0.433, 1.247, 6.081], [5.031, 0.62, 6.033], [8.786, 10.09, 6.47], [10.017, 10.002, 12.052], [5.105, 8.54, 10.428], [3.577, 8.361, 12.526], [1.553, 7.498, 8.974], [9.752, 8.802, 6.208], [9.444, 0.815, 5.619], [1.853, 4.984, 5.642], [2.566, 3.785, 11.495], [0.139, 5.124, 10.276], [5.464, 6.045, 15.578], [1.022, 0.029, 11.747], [2.259, 2.256, 11.966], [6.423, 2.015, 14.136], [5.363, 2.446, 10.437], [0.121, 3.906, 9.212], [8.699, 10.322, 8.086], [7.501, 8.421, 9.456], [6.583, 5.536, 10.784], [4.887, 2.562, 14.209], [0.428, 6.602, 9.677], [1.552, 1.602, 9.61], [2.088, 3.343, 7.576], [1.232, 4.727, 11.422], [8.216, 9.912, 9.569], [4.507, 3.144, 9.27], [7.837, 3.079, 10.685], [6.62, 1.634, 12.558], [5.295, 6.881, 6.607], [6.576, 7.16, 15.365], [8.041, 0.377, 22.528], [7.712, 9.127, 20.715], [5.055, 5.597, 18.458], [7.496, 0.347, 17.047], [9.159, 7.394, 18.558], [10.481, 0.382, 22.477], [5.184, 9.133, 20.518], [1.161, 9.1, 16.922], [2.329, 3.661, 16.972], [1.35, 3.877, 21.003], [2.79, 3.876, 22.53], [5.231, 7.381, 22.477], [9.186, 5.627, 22.103], [1.35, 5.656, 16.962], [8.04, 3.877, 22.532], [2.463, 2.127, 20.716], [10.291, 2.13, 18.388], [7.722, 7.526, 17.061], [1.206, 1.963, 16.913], [7.823, 3.791, 16.682], [6.338, 0.389, 18.822], [2.791, 0.376, 22.53], [6.836, 0.602, 14.908], [9.762, 3.218, 15.756], [1.093, 0.35, 18.889], [7.713, 2.128, 20.716], [3.935, 5.626, 22.104], [3.936, 9.125, 22.103], [6.6, 3.878, 21.005], [1.111, 7.401, 18.871], [10.242, 5.604, 18.288], [10.218, 9.146, 18.333], [2.463, 9.127, 20.715], [3.847, 0.357, 18.83], [6.403, 7.287, 18.695], [5.13, 5.22, 14.256], [1.081, 3.827, 18.802], [3.689, 1.975, 16.91], [6.25, 3.945, 18.964], [9.088, 3.806, 18.355], [6.364, 9.208, 16.967], [5.078, 2.217, 18.405], [1.349, 0.377, 21.004], [9.186, 2.127, 22.105], [10.481, 3.882, 22.474], [10.435, 2.134, 20.519], [9.159, 1.962, 16.541], [8.041, 7.377, 22.529], [1.35, 7.377, 21.002], [9.186, 9.127, 22.104], [2.79, 7.375, 22.528], [10.434, 9.136, 20.518], [10.434, 5.636, 20.518], [4.969, 9.128, 18.43], [6.601, 2.227, 17.091], [9.042, 0.459, 18.464], [2.437, 7.452, 17.317], [2.463, 5.625, 20.715], [2.502, 0.344, 17.383], [6.6, 7.377, 21.004], [3.619, 9.173, 16.892], [6.6, 0.376, 21.003], [8.849, 9.16, 16.701], [7.713, 5.626, 20.717], [10.482, 7.382, 22.474], [3.806, 7.354, 18.781], [3.936, 2.126, 22.105], [5.185, 2.133, 20.521], [5.23, 3.881, 22.476], [5.231, 0.378, 22.476], [5.184, 5.636, 20.52], [6.862, 7.134, 12.123], [8.768, 5.71, 16.727], [9.636, 2.051, 14.058], [3.779, 4.053, 18.294], [1.63, 8.269, 12.991], [6.915, 9.274, 13.592], [4.132, 6.404, 16.454], [6.149, 5.048, 16.708]]}, "run_times": ["melt and quench of 2 cells with the learned potential PET-MAD, 64 runs (152 atoms): 1,968 to 5,319 s each on 4 vCPUs (AMD EPYC, Intel Xeon).", "r²SCAN relaxation, 122 runs (152 atoms): 125 to 1,780 s each on 16 vCPUs (AMD EPYC, Intel Xeon).", "HSE06 single point, 4 runs (152 atoms): 335 to 426 s each on 16 vCPUs (AMD EPYC)."]}